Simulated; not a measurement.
{"formula": "C24H16CoN10Se2", "space_group": "P-1", "property": "relaxed structure and formation energy", "method": {"name": "r²SCAN+rVV10", "program": "dft", "known_error": "On molecular and organic crystals with hydrogen in our tests, none with a Hubbard U, it put 14 formation energies 0.1 eV per atom below their measured enthalpies, and made volumes 5% too small, on average. Its competing phases and elements may have used any of our builds. Put on one zero, their energies agreed within 0.13 meV per atom in nine of ten, but about one magnetic run in fifty ended in another state."}, "notes": ["The hull is built from a list of measured and predicted phases of these elements, in the same method. Most of those were relaxed by a learned potential and then loosely by DFT, which in a few left the potential's cell as it was.", "In our tests the cohesive energies of 22 transition metals missed by 0.4 eV per atom on average, and a compound carries its elements' errors in proportion.", "The formation energy leaves out zero-point energy, which matters with so much hydrogen.", "The cohesive energy is relative to free atoms, and not to free molecules.", "An organic compound can lie far above the hull and still keep, since its bonds change only over high barriers.", "The groups are judged by their atoms' distances, and leave out bonds to metals.", "A label such as C1 counts that element's sites, in the structure's order.", "Our list of phases has no other structure of this formula, so none was compared.", "Without a U, the gap in r²SCAN+rVV10 of a compound with moments on an open d shell can be several times too narrow.", "r²SCAN+rVV10 can choose the wrong magnetic order, or give one to a crystal that really has none."], "caution": "Some of these results are doubtful; see the notes after them.", "structure": {"cell": {"a": 7.973, "b": 8.393, "c": 9.315, "alpha": 82.02, "beta": 73.78, "gamma": 77.41}, "sites": [["Co", "1a", 0, 0, 0], ["C", "2i", 0.0014, 0.7981, 0.7333], ["C", "2i", 0.2538, 0.1545, 0.7287], ["C", "2i", 0.2903, 0.4897, 0.8638], ["C", "2i", 0.3438, 0.3636, 0.9612], ["C", "2i", 0.3613, 0.8212, 0.9939], ["C", "2i", 0.3907, 0.94, 0.8659], ["C", "2i", 0.4063, 0.504, 0.2756], ["C", "2i", 0.4148, 0.1706, 0.6269], ["C", "2i", 0.4162, 0.5565, 0.7449], ["C", "2i", 0.4309, 0.9338, 0.3529], ["C", "2i", 0.4433, 0.0513, 0.232], ["C", "2i", 0.4735, 0.6991, 0.0602], ["N", "2i", 0.0156, 0.1481, 0.1523], ["N", "2i", 0.1849, 0.7024, 0.185], ["N", "2i", 0.1925, 0.8162, 0.0737], ["N", "2i", 0.2413, 0.043, 0.8462], ["N", "2i", 0.3557, 0.6303, 0.1785], ["H", "2i", 0.1303, 0.2335, 0.717], ["H", "2i", 0.1502, 0.5397, 0.8769], ["H", "2i", 0.2476, 0.3108, 0.0508], ["H", "2i", 0.302, 0.9248, 0.4295], ["H", "2i", 0.2988, 0.4609, 0.3609], ["H", "2i", 0.3254, 0.1348, 0.2148], ["H", "2i", 0.3709, 0.6561, 0.6694], ["H", "2i", 0.4169, 0.2639, 0.5342], ["Se", "2i", 0.0223, 0.713, 0.564]], "relaxed_in": "r²SCAN+rVV10", "before_relaxation": {"source": "a measured one from the Crystallography Open Database", "space_group": "P-1", "cell": {"a": 8.089, "b": 8.647, "c": 9.349, "alpha": 81.29, "beta": 72.58, "gamma": 76.51}, "sites": [["Co", "1a", 0, 0, 0], ["C", "2i", 0.0047, 0.7953, 0.7368], ["C", "2i", 0.2579, 0.1551, 0.7281], ["C", "2i", 0.2932, 0.4852, 0.8706], ["C", "2i", 0.3453, 0.3608, 0.9669], ["C", "2i", 0.361, 0.8233, 0.9918], ["C", "2i", 0.3918, 0.9431, 0.8636], ["C", "2i", 0.4058, 0.5093, 0.2729], ["C", "2i", 0.4184, 0.1734, 0.6278], ["C", "2i", 0.4186, 0.5502, 0.7503], ["C", "2i", 0.4286, 0.9296, 0.3532], ["C", "2i", 0.4424, 0.047, 0.234], ["C", "2i", 0.472, 0.7026, 0.0559], ["N", "2i", 0.0088, 0.1462, 0.1562], ["N", "2i", 0.1846, 0.7069, 0.1838], ["N", "2i", 0.1931, 0.8199, 0.0722], ["N", "2i", 0.2428, 0.0447, 0.8445], ["N", "2i", 0.3556, 0.6349, 0.1759], ["H", "2i", 0.1556, 0.2231, 0.7134], ["H", "2i", 0.1734, 0.5278, 0.8843], ["H", "2i", 0.2622, 0.3187, 0.0459], ["H", "2i", 0.319, 0.92, 0.4191], ["H", "2i", 0.3226, 0.4666, 0.3513], ["H", "2i", 0.3421, 0.1184, 0.2194], ["H", "2i", 0.38, 0.6348, 0.6862], ["H", "2i", 0.4237, 0.2535, 0.549], ["Se", "2i", 0.0212, 0.7012, 0.5735]]}}, "values": {"formation_energy_eV_per_atom": 0.091, "energy_above_hull_meV_per_atom": 270, "cohesive_energy_eV_per_atom": 5.21, "band_gap_eV": 1.33, "gap_is_direct": true, "least_direct_gap_eV": 1.33, "density_g_per_cm3": 1.89, "volume_Å3_per_atom": 10.98, "magnetic_order": "ferromagnetic", "kind_of_order_is_decided_in_this_method": false, "net_moment_μB_per_formula_unit": 3.0, "covalent_groups_of_non_metals_per_formula_unit": {"CNSe": 2, "C11H8N4": 2}, "dimensions_of_bonding": 0, "is_polar": false, "nearest_neighbours_Å": {"C–H": 1.08, "C–N": 1.18, "N–N": 1.31, "C–Se": 1.77, "Co–N": 2.06}, "neighbours": {"Co": "6 N (2 at 2.06, 2 at 2.11 and 2 at 2.12 Å) [CoN₆ octahedron, angles 77 to 103°]", "C1": "1 N at 1.18 Å and 1 Se at 1.77 Å (N–C–Se 178°)", "C2 and C7": "1 H at 1.08 Å, 1 N at 1.33 to 1.36 Å and 1 C at 1.36 to 1.39 Å (N–C–C 118 to 123°)", "C3, C4, C8, C9, C10 and C11": "1 H at 1.08 to 1.09 Å and 2 C at 1.36 to 1.41 Å (C–C–C 119 to 121°)", "C5, C6 and C12": "1 N at 1.35 to 1.38 Å and 2 C at 1.39 to 1.44 Å", "N1": "1 C at 1.18 Å and 1 Co at 2.06 Å (C–N–Co 161°)", "N2": "2 N at 1.31 and 1.35 Å (106° apart)", "N3": "1 N at 1.31 Å, 1 C at 1.35 Å (N–N–C 112°) and 1 Co at 2.11 Å", "N4": "2 C at 1.33 and 1.35 Å (119° apart) and 1 Co at 2.12 Å", "N5": "1 N at 1.35 Å and 2 C at 1.36 and 1.38 Å", "H1, H2, H3, H4, H5, H6, H7 and H8": "1 C at 1.08 to 1.09 Å", "Se": "1 C at 1.77 Å"}, "lowest_mixture_of_other_formulas": [{"formula": "C", "share_of_atoms": 0.387}, {"formula": "C3H6N6", "space_group": "P2_1/c", "share_of_atoms": 0.33, "formation_energy_eV_per_atom": -0.23}, {"formula": "NH3", "space_group": "P2_13", "share_of_atoms": 0.226, "formation_energy_eV_per_atom": -0.365, "structure_is_from": "the Materials Project"}, {"formula": "CoSe2", "space_group": "Pnnm", "share_of_atoms": 0.057, "formation_energy_eV_per_atom": -0.363, "structure_is_from": "the Materials Project"}], "energy_above_that_mixture_meV_per_atom": 270}, "measured": ["Measured at 120 K: a = 8.089 Å, b = 8.647 Å, c = 9.349 Å, α = 81.29°, β = 72.58° and γ = 76.51° (Aragones et al., Journal of the American Chemical Society, 2017; COD 4125617). The relaxed volume is 3.7% smaller. In the measured cell, the relaxed fractional coordinates put every atom but H within 0.13 Å of its measured place, and every H within 0.24 Å. A measured place of H is often rough, above all where it was found with X-rays, which hardly see H and put it too near the atom that it is bonded to."], "notes_on_the_results": {"notes": ["DFT reaches this structure both by itself and after a learned potential has taken the relaxation's first steps. No distortion of lower symmetry was looked for, except any that an order of spins or orbitals brings, so the crystal may be unstable against one.", "Another state ties with parallel spins, which are shown by convention.", "The strongest bonds, judged by their lengths, form separate CoC₂₄N₁₀H₁₆Se₂ groups, and the shortest contact between those is H–H at 2.29 Å. Between atoms other than H it is C–N at 3.25 Å.", "The formation energy is relative to ferromagnetic fcc Co (lower in r²SCAN+rVV10 than its usual form), graphite, N₂ molecules, H₂ molecules and trigonal Se.", "The magnetic order is undecided, since the lowest states are too close to rank with confidence. The spins lie 8.0 Å or more apart and hardly couple, so they would be paramagnetic at all but the lowest temperatures.", "The gap depends on the order: in r²SCAN+rVV10 and on the same k-points, another state, with opposed spins and no net moment, has a gap that is 0.06 eV wider.", "With one of its ions in another spin state, the crystal lies lower than in the state to which the values belong.", "The band gap is direct, at the zone-boundary point k = (0, 0.5, 0.5). Both edges of the gap belong to the minority spin. Here k is in the reciprocal axes of the conventional cell."]}, "run_times": {"relaxation_and_ground_state": ["The learned potential PET-OMat, first guess at the structure, which DFT may not use (53 atoms): 31 s on 4 vCPUs (Intel Xeon).", "r²SCAN+rVV10 single point, 19 runs: from 6 s (53 atoms, 12 k-points, light settings) to 82 s (53 atoms, 80 k-points, spin-polarised) on 16 vCPUs, summing to 6.6 min.", "r²SCAN+rVV10 relaxation, 7 runs (spin-polarised): from 29 s (53 atoms, 36 k-points, 2 steps) to 2.3 min (53 atoms, 36 k-points, 17 steps) on 16 vCPUs, summing to 8.7 min.", "r²SCAN+rVV10 single point with band energies, 2 runs (53 atoms, 80 k-points, spin-polarised): 46 s (bands at 24 k-points) and 73 s (bands at 79 k-points) on 16 vCPUs (AMD EPYC).", "Together these used 4.6 vCPU-hours."]}}